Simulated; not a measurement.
{"material": "amorphous SiO₂/largely crystalline HfO₂ with an oxide layer of 50% Ga and 50% Mo", "family": "dipole layers between amorphous silica and largely crystalline hafnia", "design": {"dopant": "Ga", "codopant": "Mo", "share": 50}, "added_cations_1e14_per_cm2": {"Ga": 3.63, "Mo": 3.63}, "method": "Learned potentials made this structure. NEP89 quenched the two films, and PET-MAD relaxed them, and then, with every mass set to 25 u, melted the middle of the stack at 5000 K, held it at 3200 K for 4.5 ps, cooled it to 1400 K in 9 ps and then to 100 K, and relaxed it. r²SCAN at 500 eV (PAW, Γ point, dipole correction) then relaxed it for up to 12 steps, towards 0.12 eV/Å. Atoms tagged 0 stayed where the potentials put them, and those tagged 2 moved as one body. The undoped stacks' and crystalline oxides' values were calculated beforehand in the DFT code, with the same PAW files. A threshold shift is the vacuum step of a blank, which is the same stack with a layer of HfO₂, less this stack's.", "check_against_measurements": "This method missed its check: for six elements, differences between mean shifts were 0.32 V off, where 0.25 was allowed and predicting no change gives 0.44. That supports a large change's direction, and not its size. The other quantities are unchecked. No measured shift was compared for Ga. No measured shift was compared for Mo.", "limits": "There is no silicon channel, gate metal or fixed charge, and the layer was put at the interface by hand. The potentials have no explicit long-range electrostatics. PET-MAD's energies favour large dipoles more than r²SCAN's do, so it probably exaggerates differences between layers. The slab's free faces can set its gap. The melt's height is fixed by an assumed volume for each oxide, which the added thickness mostly repeats.", "note": "This is one small glass. Its step scatters from glass to glass by 0.6 to 1.2 V, depending on the layer, so only the mean of many is a prediction. A state's shares are as the DFT code divides it among the atoms, and another division would give other shares.", "zero_of_the_shifts": "The blank only adds HfO₂ to HfO₂, which should shift nothing, yet its vacuum step lies 0.26 ± 0.05 V from that of the stack with no layer, for an unknown cause. So the zero of these shifts is unsure by about that much, and those from the blank were mostly more negative than the measured ones.", "threshold_shift_of_all_cells_V": {"mean": -0.004, "standard_error": 0.075, "cells": 128, "mean_from_the_stack_with_no_layer": 0.261}, "r2SCAN": {"vacuum_step_hafnia_less_silica_eV": -1.066, "slab_gap_eV": 2.256, "highest_filled_state_shares": {"O": 0.92, "Si": 0.0, "Hf": 0.05, "Ga": 0.02, "Mo": 0.0}, "lowest_empty_state_shares": {"O": 0.4, "Si": 0.01, "Hf": 0.01, "Ga": 0.02, "Mo": 0.55}, "threshold_shift_V": -0.775, "largest_force_left_eV_per_angstrom": 0.103, "dopants": {"Ga": {"effective_coordination_number": 4.09, "oxygen_bond_angstrom": 1.864, "share_of_its_oxygens_on_Si": 0.25, "share_of_its_oxygens_on_Hf": 0.5}, "Mo": {"effective_coordination_number": 3.88, "oxygen_bond_angstrom": 1.766, "share_of_its_oxygens_on_Si": 0.12, "share_of_its_oxygens_on_Hf": 0.5}}, "Si_O_Si_bridges": 45, "oxygens_on_one_Si": 6, "O_O_bonds": 0}, "structure_from_the_learned_potentials": {"cell_angstrom": [10.5, 10.5, 30.0], "elements": "O Si O Si O O Si Si O Si O Si O O O O Si O O O O Si Si O O O Si O O O O O Si O O O O Si O O O O Si O O Si Si Si O O O Si O O Si O O O O O O Si Si O O O O O Si Si Si Si O Hf O O Hf O O O Hf Hf O O O Hf O Hf O Hf O O Hf O O O O Hf O O O O O Hf Hf O O Hf Hf O O Hf Hf O Hf O O Hf O O O O O O O O Hf O Hf O Hf O O O O O O Hf O O O Hf Hf Hf Ga O O Ga O Mo O O O O Ga O O Mo Mo O O O O O Ga O O O Mo O", "tags": "00111000011111000101011110011001010101110110101111110011011000000000001111222222211212111121222212111111212122222222212111122221112212121111211111111111111111111111111111", "positions_angstrom": [[10.264, 2.8, 5.508], [2.263, 7.018, 7.053], [1.923, 1.557, 16.098], [8.368, 9.751, 11.03], [4.527, 7.165, 10.554], [3.798, 2.827, 8.298], [10.419, 5.594, 7.548], [8.931, 3.667, 6.017], [3.517, 6.931, 6.05], [5.162, 6.844, 12.026], [5.449, 1.879, 9.979], [3.86, 2.237, 9.774], [8.339, 4.38, 11.794], [5.167, 9.994, 10.874], [2.628, 7.058, 8.633], [5.298, 7.05, 7.873], [6.586, 6.3, 8.466], [7.259, 8.945, 11.896], [7.691, 7.498, 8.531], [8.927, 6.556, 10.675], [1.378, 5.684, 6.869], [0.037, 0.796, 12.315], [5.808, 9.568, 12.286], [9.042, 2.563, 10.006], [0.973, 0.482, 11.067], [4.754, 1.205, 6.356], [3.985, 2.627, 6.693], [7.564, 0.305, 10.11], [9.236, 10.397, 12.195], [5.816, 10.239, 8.327], [1.142, 0.468, 6.138], [4.954, 8.291, 12.855], [9.658, 3.0, 8.578], [5.176, 3.05, 13.07], [2.437, 2.69, 6.145], [4.238, 5.725, 12.707], [10.167, 6.987, 8.325], [7.664, 5.679, 11.147], [3.284, 3.245, 10.842], [5.809, 0.341, 13.277], [7.506, 3.908, 5.231], [2.477, 8.907, 10.483], [5.989, 0.375, 9.785], [3.308, 9.922, 7.448], [10.091, 2.353, 12.363], [5.055, 7.336, 6.286], [1.867, 10.285, 9.922], [9.072, 7.501, 9.374], [6.659, 5.494, 9.879], [7.512, 2.042, 12.289], [9.336, 8.951, 10.013], [2.591, 6.021, 12.845], [1.452, 8.335, 6.544], [1.031, 9.946, 8.545], [2.924, 7.382, 10.202], [3.051, 0.842, 9.702], [5.306, 8.948, 6.062], [2.133, 6.493, 11.326], [6.685, 6.382, 12.216], [5.923, 6.235, 5.421], [10.247, 4.506, 8.73], [1.723, 9.815, 7.123], [6.281, 4.722, 5.992], [6.855, 5.044, 7.481], [4.933, 3.802, 6.064], [8.547, 2.899, 7.4], [9.44, 5.187, 6.327], [0.447, 2.175, 7.993], [0.943, 2.064, 6.424], [4.836, 10.209, 7.021], [6.258, 1.92, 13.293], [8.738, 2.844, 11.59], [2.474, 0.108, 19.166], [0.763, 9.414, 19.384], [0.582, 6.424, 24.706], [0.576, 8.865, 24.768], [9.331, 2.477, 24.345], [2.327, 6.473, 22.747], [4.077, 6.422, 24.704], [2.328, 1.225, 22.763], [2.327, 7.719, 24.336], [2.385, 6.213, 17.348], [3.578, 7.613, 16.601], [9.328, 9.198, 22.954], [7.586, 5.205, 21.068], [5.83, 2.477, 24.345], [7.503, 0.023, 21.126], [5.713, 1.403, 20.722], [0.375, 6.533, 16.714], [2.421, 6.599, 20.594], [5.825, 6.477, 22.746], [4.062, 0.023, 21.134], [0.58, 5.06, 23.229], [2.328, 3.943, 22.948], [7.579, 8.865, 24.769], [0.579, 3.622, 24.764], [9.521, 5.02, 19.217], [9.328, 7.721, 24.338], [7.486, 2.51, 20.561], [5.668, 7.45, 15.333], [9.328, 10.258, 19.506], [1.7, 5.476, 19.081], [2.605, 4.506, 16.454], [9.347, 6.628, 20.627], [4.078, 10.312, 23.245], [0.693, 0.115, 21.071], [9.331, 6.473, 22.75], [7.459, 9.34, 19.396], [7.58, 10.313, 23.248], [5.83, 3.948, 22.95], [7.58, 1.18, 24.722], [2.329, 2.475, 24.346], [0.578, 10.312, 23.246], [9.332, 3.943, 22.946], [7.582, 5.059, 23.227], [0.582, 1.178, 24.722], [4.077, 8.864, 24.766], [9.325, 1.366, 20.697], [4.08, 1.178, 24.721], [6.665, 2.156, 14.906], [4.058, 5.37, 21.127], [9.175, 7.903, 18.637], [0.453, 2.622, 20.872], [5.83, 9.202, 22.958], [7.582, 3.622, 24.76], [5.829, 1.229, 22.763], [5.828, 7.72, 24.336], [2.331, 8.092, 19.001], [4.079, 9.291, 19.434], [4.14, 2.516, 20.458], [4.078, 5.059, 23.229], [2.327, 9.198, 22.954], [7.544, 7.722, 20.636], [9.329, 1.224, 22.764], [9.375, 1.621, 15.924], [7.577, 6.425, 24.7], [1.822, 2.756, 18.852], [2.364, 1.584, 20.581], [0.591, 5.352, 21.203], [6.975, 2.905, 17.692], [4.078, 3.62, 24.762], [7.79, 4.061, 19.314], [5.557, 6.681, 17.147], [5.695, 6.443, 20.442], [3.989, 7.93, 14.808], [2.978, 1.737, 13.474], [5.537, 4.66, 16.108], [3.478, 3.461, 12.608], [6.446, 5.4, 18.818], [9.242, 7.249, 16.888], [0.694, 0.288, 13.738], [7.799, 6.233, 16.759], [4.373, 2.228, 16.871], [2.12, 4.524, 13.192], [2.593, 2.921, 17.236], [4.19, 7.873, 20.789], [3.296, 9.792, 14.814], [2.245, 0.675, 14.612], [5.877, 2.989, 16.337], [0.275, 10.222, 17.463], [0.459, 7.841, 20.672], [2.52, 7.172, 13.957], [9.084, 8.493, 15.764], [5.739, 0.07, 19.201], [0.656, 4.084, 19.713], [5.84, 8.106, 18.661], [7.824, 10.363, 17.472], [9.319, 2.228, 18.695], [9.33, 0.82, 17.407], [4.113, 6.113, 18.516]]}, "structure_after_r2SCAN": {"cell_angstrom": [10.5, 10.5, 30.0], "elements": "O Si O Si O O Si Si O Si O Si O O O O Si O O O O Si Si O O O Si O O O O O Si O O O O Si O O O O Si O O Si Si Si O O O Si O O Si O O O O O O Si Si O O O O O Si Si Si Si O Hf O O Hf O O O Hf Hf O O O Hf O Hf O Hf O O Hf O O O O Hf O O O O O Hf Hf O O Hf Hf O O Hf Hf O Hf O O Hf O O O O O O O O Hf O Hf O Hf O O O O O O Hf O O O Hf Hf Hf Ga O O Ga O Mo O O O O Ga O O Mo Mo O O O O O Ga O O O Mo O", "tags": "00111000011111000101011110011001010101110110101111110011011000000000001111222222211212111121222212111111212122222222212111122221112212121111211111111111111111111111111111", "positions_angstrom": [[10.264, 2.8, 5.508], [2.263, 7.018, 7.053], [1.667, 1.366, 16.233], [8.371, 9.745, 11.043], [4.51, 7.149, 10.575], [3.798, 2.827, 8.298], [10.419, 5.594, 7.548], [8.931, 3.667, 6.017], [3.517, 6.931, 6.05], [5.138, 6.849, 12.058], [5.442, 1.865, 9.99], [3.853, 2.218, 9.772], [8.317, 4.37, 11.795], [5.18, 9.949, 10.858], [2.628, 7.058, 8.633], [5.298, 7.05, 7.873], [6.586, 6.3, 8.466], [7.272, 8.948, 11.927], [7.691, 7.498, 8.531], [8.903, 6.542, 10.668], [1.378, 5.684, 6.869], [0.056, 0.811, 12.286], [5.8, 9.548, 12.288], [9.04, 2.563, 10.011], [0.993, 0.511, 11.042], [4.754, 1.205, 6.356], [3.985, 2.627, 6.693], [7.563, 0.298, 10.129], [9.266, 10.395, 12.188], [5.816, 10.239, 8.327], [1.142, 0.468, 6.138], [4.959, 8.286, 12.876], [9.658, 3.0, 8.578], [5.203, 3.07, 12.936], [2.437, 2.69, 6.145], [4.203, 5.736, 12.735], [10.167, 6.987, 8.325], [7.641, 5.668, 11.15], [3.225, 3.168, 10.869], [5.766, 0.347, 13.242], [7.506, 3.908, 5.231], [2.461, 8.893, 10.493], [5.987, 0.364, 9.79], [3.308, 9.922, 7.448], [10.106, 2.362, 12.356], [5.055, 7.336, 6.286], [1.879, 10.275, 9.913], [9.07, 7.497, 9.377], [6.644, 5.491, 9.875], [7.546, 2.025, 12.352], [9.335, 8.939, 10.028], [2.549, 6.012, 12.827], [1.452, 8.335, 6.544], [1.031, 9.946, 8.545], [2.917, 7.37, 10.204], [3.08, 0.803, 9.674], [5.306, 8.948, 6.062], [2.112, 6.466, 11.3], [6.659, 6.365, 12.218], [5.923, 6.235, 5.421], [10.247, 4.506, 8.73], [1.723, 9.815, 7.123], [6.281, 4.722, 5.992], [6.855, 5.044, 7.481], [4.933, 3.802, 6.064], [8.547, 2.899, 7.4], [9.44, 5.187, 6.327], [0.447, 2.175, 7.993], [0.943, 2.064, 6.424], [4.836, 10.209, 7.021], [6.23, 1.917, 13.28], [8.736, 2.84, 11.599], [2.121, -0.202, 19.295], [0.38, 9.106, 19.52], [0.225, 6.135, 24.831], [0.22, 8.577, 24.892], [8.975, 2.189, 24.47], [1.971, 6.184, 22.872], [3.721, 6.134, 24.829], [1.972, 0.937, 22.888], [1.971, 7.43, 24.461], [2.16, 6.006, 17.54], [3.358, 7.352, 16.678], [8.971, 8.909, 23.079], [7.262, 4.926, 21.17], [5.474, 2.189, 24.47], [7.133, -0.249, 21.249], [5.361, 1.146, 20.855], [0.186, 6.27, 16.79], [2.063, 6.345, 20.76], [5.469, 6.188, 22.871], [3.714, -0.258, 21.254], [0.224, 4.772, 23.354], [1.972, 3.655, 23.073], [7.223, 8.577, 24.894], [0.222, 3.334, 24.888], [9.23, 4.77, 19.323], [8.972, 7.433, 24.462], [7.129, 2.242, 20.653], [5.484, 7.398, 15.44], [8.981, 10.038, 19.639], [1.48, 5.165, 19.241], [2.371, 4.301, 16.624], [9.017, 6.35, 20.763], [3.722, 10.023, 23.37], [0.338, -0.176, 21.199], [8.975, 6.185, 22.875], [7.11, 9.13, 19.5], [7.223, 10.025, 23.372], [5.474, 3.659, 23.075], [7.224, 0.892, 24.847], [1.973, 2.187, 24.47], [0.222, 10.024, 23.371], [8.976, 3.655, 23.071], [7.226, 4.771, 23.352], [0.226, 0.89, 24.847], [3.72, 8.575, 24.89], [8.976, 1.124, 20.832], [3.724, 0.889, 24.846], [6.485, 2.124, 14.928], [3.717, 5.1, 21.234], [9.113, 7.706, 18.734], [0.119, 2.345, 20.986], [5.473, 8.913, 23.083], [7.226, 3.334, 24.885], [5.473, 0.941, 22.888], [5.472, 7.431, 24.461], [1.975, 7.783, 19.089], [3.737, 9.025, 19.537], [3.776, 2.232, 20.575], [3.722, 4.771, 23.353], [1.971, 8.91, 23.079], [7.266, 7.451, 20.641], [8.973, 0.936, 22.889], [9.073, 1.358, 16.042], [7.22, 6.136, 24.825], [1.51, 2.471, 18.968], [2.015, 1.275, 20.706], [0.254, 5.056, 21.325], [6.702, 2.715, 17.741], [3.722, 3.332, 24.886], [7.505, 3.804, 19.413], [5.355, 6.515, 17.212], [5.316, 6.138, 20.469], [3.801, 7.853, 14.93], [3.035, 1.848, 13.789], [5.286, 4.525, 16.185], [3.464, 3.448, 12.626], [6.219, 5.169, 18.86], [9.093, 7.072, 16.982], [0.753, 0.306, 13.688], [7.57, 6.172, 16.86], [4.124, 2.056, 16.884], [2.097, 4.511, 13.185], [2.351, 2.713, 17.393], [3.855, 7.602, 20.877], [3.22, 9.743, 14.955], [2.202, 0.653, 14.72], [5.628, 2.847, 16.375], [-0.018, 10.041, 17.624], [0.15, 7.556, 20.86], [2.419, 7.187, 13.912], [9.031, 8.338, 15.875], [5.381, -0.165, 19.316], [0.358, 3.812, 19.829], [5.539, 7.905, 18.74], [7.521, 10.085, 17.587], [8.981, 1.998, 18.82], [9.015, 0.582, 17.539], [3.922, 5.911, 18.657]]}, "run_times": ["melt and quench of 2 cells with the learned potential PET-MAD, 64 runs (170 atoms): 2,516 to 6,238 s each on 4 vCPUs (AMD EPYC, Intel Xeon).", "r²SCAN relaxation, 128 runs (170 atoms): 104 to 777 s each on 16 vCPUs (AMD EPYC, Intel Xeon).", "HSE06 single point, 4 runs (170 atoms): 717 to 987 s each on 16 vCPUs (AMD EPYC, Intel Xeon)."]}